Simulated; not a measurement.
{"material": "amorphous Ga₁₂Te₈₈", "family": "selector and phase-change alloys", "design": {"base": "Te", "second": "Ga", "second_percent": 12, "third": null, "third_percent": 0, "fourth": null, "fourth_percent": 0}, "nominal_atomic_percent": {"Ga": 12.0, "Te": 88.0}, "method": "One cell of this glass, which learned potentials quenched from the melt and DFT then relaxed. One cell's values scatter about the glass's. The melts were cooled under a load, which was chosen to bring six trial glasses near their measured densities. So fast a quench leaves more disorder than a real glass has, and the composition may really crystallise or unmix. VASP then calculated the cells in r²SCAN+rVV10 at one k-point, without spin. A cell counts as relaxed if no force is over 0.15 eV/Å. A learned potential proposes how the ions follow a strain or a field, and directions in which it slides are pinned. That can leave one cell's modulus a fifth too high. The moduli are Voigt's averages, an upper bound. Neighbours are counted within 0.4 Å of the sum of their covalent radii but not across four-membered rings, and their means are over the atoms. The mean bond length averages each kind of bond's median. The formation energy is from the elements' crystals and molecules, whose runs had their own cutoff and k-meshes, with no correction. The electrons' responses are plain r²SCAN's. The spectrum is of independent electrons on a finer mesh, with the empty bands raised by HSE06's shift. Tauc's line is fitted where α is 100,000 to 400,000 per cm. The index is at 1550 nm, from that spectrum alone. The index leaves out the defects' absorption, below the Tauc gap or under 0.25 eV in r²SCAN. A nearly gapless cell's index can be a fifth from the others'.", "check_against_measurements": {"summary": "Against measurements on chalcogenide films and glasses, this method's mean error, and its root-mean-square error in a change, were: density 3% low and 4% (32 cases, and 1 with no value); Young's modulus 14% low and 20% (32 cases); index 7% high and 11% (18 cases); dielectric constant κ 4% high and 24% (8 cases, and 2 with no value); Tauc gap 22% low and 29% (27 cases). Over amorphous materials of all sorts, they were 1% high and 2% for 50 bond lengths, and 1% high and 13% for 53 coordination numbers. Between like materials the Tauc gap did no better than predicting no change. There were too few cases to judge dielectric constant κ. No formation energy or thermal conductivity was compared.", "properties": {"density": {"bar": "met", "least_change_taken_as_resolved": "10%"}, "Young's modulus": {"bar": "missed, with an error in a change of 20%, against a bar of 13% and 44% for predicting no change", "least_change_taken_as_resolved": "22%"}, "refractive index": {"bar": "missed, with an error in a change of 11%, against a bar of 3.5% and 22% for predicting no change", "least_change_taken_as_resolved": "13%"}, "mean bond length": {"bar": "missed, with an error in a change of 2.7% among films, against a bar of 2% and 22% for predicting no change", "least_change_taken_as_resolved": "4%"}, "mean coordination number": {"bar": "missed, with an error in a change of 13% (15% among films), against a bar of 10% and 69% for predicting no change", "least_change_taken_as_resolved": "17%"}}, "failed": {"Tauc gap, between like materials": "an error in a change of 29%, against a bar of 9% and 24% for predicting no change"}}, "atoms_in_the_cell": {"Ga": 12, "Te": 88}, "density_g_per_cm3": 5.604, "youngs_modulus_gpa": 21.8, "mean_coordination": 2.62, "mean_bond_length_angstrom": 2.796, "formation_energy_ev_per_atom": -0.002, "bulk_modulus_gpa": 16.289, "shear_modulus_gpa": 8.536, "failures": [], "structure_from_the_learned_potential": {"cubic_cell_side_angstrom": 15.115, "positions_angstrom": {"Ga": [[13.103, 9.878, 9.27], [12.409, 14.106, 4.19], [5.772, 1.896, 14.61], [9.555, 0.962, 10.263], [1.877, 7.16, 9.31], [8.116, 1.036, 2.826], [6.937, 5.02, 12.951], [6.118, 3.41, 4.172], [10.097, 1.489, 6.088], [8.651, 9.669, 1.296], [4.839, 11.911, 7.529], [1.798, 11.224, 9.857]], "Te": [[14.425, 6.605, 12.164], [9.07, 3.779, 6.918], [13.584, 10.152, 2.36], [10.804, 6.907, 3.712], [9.741, 7.429, 9.979], [11.076, 7.717, 14.86], [0.017, 2.084, 3.012], [3.262, 13.119, 10.875], [1.78, 2.939, 0.99], [7.239, 8.87, 6.758], [2.051, 14.096, 6.685], [6.582, 4.061, 10.502], [7.336, 7.612, 13.159], [6.634, 11.291, 1.432], [11.966, 8.752, 11.334], [5.138, 5.788, 4.477], [1.746, 7.948, 4.786], [4.606, 7.117, 1.468], [13.967, 10.685, 12.93], [9.329, 3.834, 13.376], [5.05, 9.363, 3.177], [7.022, 11.537, 12.427], [0.35, 5.302, 0.452], [9.416, 3.619, 10.27], [11.571, 4.079, 1.06], [4.184, 1.803, 3.371], [13.505, 10.53, 5.486], [5.79, 0.317, 1.665], [0.346, 14.722, 13.701], [4.421, 4.841, 7.492], [14.496, 8.431, 7.649], [14.386, 12.003, 10.156], [7.946, 0.098, 5.373], [13.802, 8.55, 14.995], [2.207, 9.0, 11.17], [9.847, 9.517, 3.673], [3.449, 5.071, 10.201], [10.809, 14.983, 12.272], [11.889, 4.76, 6.873], [1.554, 5.275, 4.281], [13.528, 7.716, 3.693], [8.144, 7.096, 0.673], [13.325, 0.506, 11.392], [10.786, 7.576, 7.514], [11.191, 0.392, 8.252], [13.536, 3.082, 12.639], [6.361, 10.569, 9.217], [10.052, 12.955, 3.822], [13.784, 13.23, 6.213], [1.135, 11.6, 14.328], [4.092, 0.703, 13.0], [6.47, 2.294, 6.589], [12.779, 1.915, 15.05], [10.22, 10.38, 14.504], [9.849, 14.65, 1.611], [6.151, 11.655, 5.281], [9.996, 11.409, 10.29], [8.544, 13.109, 8.522], [12.023, 1.568, 4.372], [0.288, 4.084, 6.488], [1.816, 5.456, 12.983], [7.222, 14.966, 10.077], [14.576, 6.036, 9.409], [1.886, 9.088, 0.301], [1.511, 2.18, 12.761], [7.526, 7.301, 4.327], [2.803, 11.117, 2.657], [4.981, 8.199, 10.069], [8.049, 13.046, 14.57], [11.086, 10.731, 7.775], [8.268, 1.295, 13.927], [1.891, 2.214, 9.736], [0.499, 15.023, 8.88], [4.38, 8.492, 14.169], [8.293, 3.569, 2.819], [0.935, 14.079, 2.755], [4.115, 13.164, 4.153], [2.375, 10.905, 7.232], [2.651, 2.629, 6.803], [3.345, 8.049, 7.23], [4.316, 11.698, 13.011], [5.075, 4.379, 14.64], [7.002, 6.605, 8.48], [13.75, 4.614, 2.855], [4.567, 14.522, 7.821], [13.526, 13.49, 1.856], [2.544, 14.645, 0.34], [12.71, 2.83, 8.752]]}}, "structure_relaxed_by_dft": {"cubic_cell_side_angstrom": 15.291, "positions_angstrom": {"Ga": [[13.332, 10.074, 9.356], [12.692, 14.384, 4.414], [5.953, 1.762, 14.756], [9.711, 0.938, 10.475], [1.804, 7.181, 9.397], [8.29, 1.087, 2.847], [6.991, 4.935, 13.097], [6.259, 3.471, 4.259], [10.282, 1.558, 6.16], [8.684, 9.779, 1.161], [4.822, 11.894, 7.595], [1.883, 11.251, 9.927]], "Te": [[14.326, 6.986, 12.076], [9.073, 3.745, 7.058], [13.852, 10.535, 2.457], [11.014, 7.098, 3.622], [9.569, 7.504, 10.073], [11.259, 7.97, 14.883], [0.216, 2.251, 2.822], [3.455, 13.113, 10.891], [2.182, 3.609, 1.335], [7.168, 8.97, 6.855], [1.866, 13.954, 6.671], [6.656, 4.001, 10.631], [7.229, 7.574, 13.323], [6.637, 11.374, 1.35], [12.155, 8.878, 11.386], [5.244, 5.821, 4.65], [1.729, 7.849, 4.92], [4.618, 7.202, 1.595], [14.14, 10.84, 13.075], [9.45, 3.794, 13.49], [5.156, 9.434, 3.272], [7.185, 11.698, 12.528], [0.29, 5.462, 0.24], [9.466, 3.634, 10.46], [11.771, 4.207, 1.041], [4.273, 1.924, 3.335], [13.61, 10.537, 5.457], [5.908, 0.322, 1.77], [0.547, 14.939, 13.911], [4.074, 4.754, 7.545], [14.599, 8.552, 7.645], [14.696, 12.151, 10.235], [8.198, 0.058, 5.387], [13.987, 8.796, 15.143], [2.203, 9.003, 11.268], [9.877, 9.599, 3.582], [3.357, 5.091, 10.291], [11.235, 15.156, 12.352], [11.848, 4.815, 7.049], [1.594, 5.162, 4.345], [13.724, 7.92, 3.576], [8.359, 7.177, 0.522], [13.644, 0.824, 11.501], [10.987, 7.654, 7.781], [11.281, 0.418, 8.383], [14.146, 3.171, 13.229], [6.301, 10.569, 9.377], [10.329, 13.265, 3.914], [13.879, 13.269, 6.463], [1.204, 11.822, 14.316], [4.325, 0.511, 13.143], [6.573, 2.13, 6.582], [12.795, 1.915, 0.029], [10.294, 10.618, 14.603], [10.042, 14.87, 1.663], [6.243, 11.834, 5.37], [10.032, 11.574, 10.311], [8.679, 13.349, 8.563], [12.386, 1.666, 4.649], [15.242, 4.309, 6.492], [1.602, 5.467, 12.956], [7.371, 15.101, 10.202], [14.655, 6.121, 9.426], [1.808, 9.365, 0.296], [1.74, 2.238, 13.165], [7.579, 7.496, 4.358], [2.802, 11.091, 2.825], [4.969, 8.183, 10.194], [8.071, 13.141, 14.756], [11.209, 10.805, 7.886], [8.47, 1.24, 14.091], [1.716, 2.166, 10.101], [0.19, 0.324, 8.243], [4.306, 8.534, 14.481], [8.463, 3.619, 2.94], [1.181, 14.544, 2.776], [4.034, 13.178, 4.305], [2.389, 10.794, 7.289], [2.037, 2.604, 7.218], [3.361, 7.952, 7.288], [4.465, 11.663, 13.074], [5.305, 4.24, 14.908], [7.166, 6.728, 8.596], [13.944, 4.75, 2.869], [4.34, 14.502, 7.904], [13.959, 13.662, 2.147], [2.813, 14.751, 0.238], [12.672, 2.927, 9.017]]}}, "run_times": ["melt and quench on a learned NEP in LAMMPS, and an anneal on PET-MAD-S 1.6, 6 runs (100 atoms): 966 to 1,057 s each on 4 vCPUs (AMD EPYC).", "r²SCAN+rVV10 relaxation in VASP, 6 runs (100 atoms): 920 to 2,340 s each on 16 vCPUs (AMD EPYC, Intel Xeon).", "a step, with no result, 4 runs: 82 to 156 s each on 16 vCPUs (AMD EPYC, Intel Xeon).", "r²SCAN+rVV10 elastic constants in VASP, 6 runs (100 atoms): 1,053 to 2,297 s each on 16 vCPUs (AMD EPYC, Intel Xeon).", "HSE06 levels in VASP, 4 runs (100 atoms): 188 to 259 s each on 16 vCPUs (AMD EPYC).", "r²SCAN optical spectrum in VASP, 4 runs (100 atoms): 481 to 784 s each on 16 vCPUs (AMD EPYC, Intel Xeon)."]}